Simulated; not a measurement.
{"fragment": "Ti(CH2)Cl3", "formula": "TiCH2Cl3", "face": "Al₃Ti(110)", "about": "Part of a network of reactions for the thermal atomic layer deposition of Al3Ti on itself. The slab was cut from the crystal at rev-vdW-DF2's lattice (a = 3.833, c = 8.610 Å), and is 8.1 Å thick, with its lowest 57% of atoms held and Al outermost. In rev-vdW-DF2 it had the lowest surface energy of 23 endings of 9 low-index faces that aren't polar, each in its smallest cell, at chemical potentials midway between those of the film's equilibria with its two neighbouring solids. In rev-vdW-DF2's tests of this slab with Cl, CO and an adatom, a finer k-mesh than the energies' moved an energy of adsorption by up to 0.03 eV (1.9%), a wider cell (where the site was the same) by 0.007 eV (0.5%), and more held layers by 0.07 eV (4.5%), where the percentages are of those energies' mean size.", "method": "Plane-wave PAW DFT. rev-vdW-DF2 made the structures and vibrations, from starts that learned potentials proposed, and r²SCAN+rVV10, optB88-vdW and RPBE are single points on those structures. optB88-vdW is close kin to rev-vdW-DF2, so their agreement shows little, and RPBE has no dispersion, so it binds large fragments too weakly. A star marks what is adsorbed. Each fragment is alone in its cell on a clean face, where a film that grows is crowded and rough. Energies are electronic, with no zero-point energy unless they say so. The slab is Al66Ti18, with its lowest 48 atoms held, in a cell of 1.40 nm² by 25 Å, with a dipole correction. Its k-mesh is 2×2 shifted for structures and 3×3 shifted for energies, which are extrapolated from a Gaussian smearing of 0.2 eV. Each energy had a search for lower electronic states. rev-vdW-DF2's also tested for a magnet, and the other methods have spin only where it found one. Free molecules and solids were relaxed in rev-vdW-DF2 too, in cells and meshes of their own, and each method has one cutoff for them and the slab. Atoms count as bonded within 1.22 times the sum of their covalent radii plus 0.1 Å, and hollows of different stacking aren't told apart. Wavenumbers are with the slab held still, so by the reduced mass the stretch of a bond to one of its atoms is too low, by up to about half where that atom is much the lighter.", "search": "The learned potential PET-MAD relaxed 112 starts, which were made by docking it at random sites. It then tried 96 changes to the lowest. Another learned potential relaxed 144 more starts. DFT relaxed 4 of the proposed structures.", "known_errors": ["Against 9 binding energies of H, O and small molecules on Ru, Rh and Ir, derived from measurements, the mean absolute error was 0.33 eV (29% of the mean size) in rev-vdW-DF2, 0.49 (43%) in r²SCAN+rVV10, 0.33 (29%) in optB88-vdW and 0.29 (25%) in RPBE. In rev-vdW-DF2, all of them were too strong. RPBE's error is mostly that of NH₃ and two alkanes, which it binds too weakly or not at all. In rev-vdW-DF2, 7 differences between them of over 0.2 eV (0.61 on average) were 25% off, and 100% had the right sign. So rev-vdW-DF2 missed our pass mark (0.2 eV and 25%, with differences under 50% off and 85% right in sign). Trends between faces are barely tested. No measured case had a halogen, a precursor or a large ligand, or was on Mo or a compound.", "In all 26 whole reactions that were checked against tabulated enthalpies (of metal halides, carbonyls and RuO₄), all four methods put the way from the gaseous precursor to the film too far uphill, by a mean 1.6 to 1.9 eV a molecule (47% to 57% of the mean size). Their spread doesn't show this error, and how it's shared among the steps is unknown.", "A random 75 early fragments were searched again, about three times as hard and from another seed. In rev-vdW-DF2 that found a state over 0.1 eV lower (3% of a mean formation energy) in 6 of them, by at most 0.8 eV. The larger ones among them had had about 50 to 65 starts on PET-MAD, where later ones have 112."], "first_starts_that_became_something_else_on_PET-MAD": {"Ti(CH2)Cl2* + Cl*": 4}, "formation_energy_eV": {"reaction": "Ti(solid) + CH4(g) + 3 HCl(g) → Ti(CH2)Cl3* + 2.5 H2(g)", "rev-vdW-DF2": -4.58, "r²SCAN+rVV10": -4.83, "optB88-vdW": -4.84, "RPBE": -3.18, "range": "1.66 eV, 38% of their mean size (0.26 eV without RPBE)", "signs": "agree"}, "in_rev-vdW-DF2": {"bonded": "Ti to 4 Al and 1 Ti; C to 2 Al; Cl to 1 Al (×3)", "bonds_to_the_slab_Å": {"Ti1–Al(s)": [2.71, 2.93, 3.02, 3.15], "Ti1–Ti(s)": [2.74], "C2–Al(s)": [2.0, 2.13], "Cl5–Al(s)": [2.37], "Cl6–Al(s)": [2.39], "Cl7–Al(s)": [2.33]}, "own_bonds_Å": {"Ti1–C2": 2.46, "C2–H3": 1.1, "C2–H4": 1.1, "Ti1–Cl5": 2.42, "Ti1–Cl6": 2.44, "Ti1–Cl7": 2.53}, "bader_charge_e": -2.48, "bader_charges_e": {"Ti1": 1.21, "C2": -1.46, "H3": 0.03, "H4": 0.03, "Cl5": -0.76, "Cl6": -0.76, "Cl7": -0.78}, "work_function_eV": {"clean": 4.3, "with_it": 4.52}, "d_band_centre_of_the_bonded_atoms_when_clean_eV": 1.23, "largest_move_of_a_slab_atom_Å": 0.21, "poses_and_their_eV_above_it_on_the_structures_mesh": [["Ti to 4 Al and 1 Ti; C to 2 Al; Cl to 1 Al (×3)", 0.0], ["Ti to 4 Al and 1 Ti; C to 1 Al; Cl to 1 Al (×3)", 0.07], ["Ti to 5 Al; C to 2 Al and 1 Ti; H to 1 Ti; Cl to 1 Al (×3)", 0.3]], "structure_Å": "Ti1 0.00 0.00 1.45; C2 1.97 -1.47 1.51; H3 2.34 -0.50 1.88; H4 1.92 -2.19 2.34; Cl5 -1.35 -1.78 2.39; Cl6 1.39 1.81 2.30; Cl7 -1.81 1.51 2.36; Ti(s) -0.41 0.17 -1.26; Al(s) 0.98 2.37 0.02; Al(s) -1.83 -1.98 0.09; Al(s) -1.80 2.24 0.15; Al(s) 0.93 -2.03 -0.10; Al(s) 3.59 -1.87 0.18"}, "doubts": ["Some of these results are doubtful; see the notes after them."], "notes_on_the_results": {"doubts": ["In DFT 1 of its 4 starts didn't stay whole, and the lowest of those became Ti(CH2)Cl2* + Cl*, so this minimum may be a high and short-lived one, whose energy is no guide to how strongly the face binds it."]}, "run_times": ["a search for a fragment's poses with the learned potential PET-MAD (91 atoms): 469 s on 16 vCPUs (AMD EPYC).", "relaxations with a learned potential, and not DFT (91 atoms): 22 s on one shared H100.", "rev-vdW-DF2 relaxation of a slab, 5 runs (84 to 91 atoms): 22 to 336 s each on 16 vCPUs (AMD EPYC, Intel Xeon).", "rev-vdW-DF2 single point on a slab, with a search for lower electronic states, 4 runs (84 to 91 atoms): 16 to 228 s each on 16 vCPUs (AMD EPYC).", "r²SCAN+rVV10 single point on a slab, with a search for lower electronic states, 2 runs (84 to 91 atoms): 87 to 175 s each on 16 vCPUs (AMD EPYC).", "optB88-vdW single point on a slab, with a search for lower electronic states, 2 runs (84 to 91 atoms): 23 to 39 s each on 16 vCPUs (AMD EPYC).", "RPBE single point on a slab, with a search for lower electronic states, 2 runs (84 to 91 atoms): 21 to 27 s each on 16 vCPUs (AMD EPYC).", "rev-vdW-DF2 force constants of an adsorbate by finite differences in the DFT code, 2 runs (91 atoms): 326 to 1,108 s each on 16 vCPUs (Intel Xeon)."]}